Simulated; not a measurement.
{"material": "amorphous Si₆₇Ca₁₉Al₁₄ oxide", "family": "silicate glasses and oxynitrides", "design": {"base": "Si", "second": "Al", "second_percent": 14, "third": "Ca", "third_percent": 19, "fourth": null, "fourth_percent": 0, "nitrogen": 0}, "nominal_atomic_percent": {"Al": 5.11, "Ca": 6.93, "O": 63.5, "Si": 24.45}, "method": "One cell of this glass, which learned potentials quenched from the melt and DFT then relaxed. One cell's values scatter about the glass's. Springs kept the hot anions from pairing. So fast a quench leaves more disorder than a real glass has, and the composition may really crystallise or unmix. VASP then calculated the cells in r²SCAN+rVV10 at one k-point, without spin. A cell counts as relaxed if no force is over 0.15 eV/Å. A learned potential proposes how the ions follow a strain or a field, and directions in which it slides are pinned. That can leave one cell's modulus a fifth too high. The moduli are Voigt's averages, an upper bound. Neighbours are counted within 1.32 times the cation's usual distance to its three nearest anions, and their means are over the cations. The mean bond length averages each kind of bond's median. The formation energy is from the elements' crystals and molecules, whose runs had their own cutoff and k-meshes, with no correction. The electrons' responses are plain r²SCAN's. The spectrum is of independent electrons on a finer mesh, with the empty bands raised by HSE06's shift. Tauc's line is fitted where α is 30,000 to 200,000 per cm, and no gap is given where it ends well below the cells' lowest transitions. The index is at 633 nm, from ε∞ in a finite field, with that spectrum's dispersion.", "check_against_measurements": {"summary": "Against measurements on dense films and bulk glasses of oxides and oxynitrides, this method's mean error, and its root-mean-square error in a change, were: density 1% low and 5% (45 cases); Young's modulus 18% low and 21% (29 cases); index 1% high and 3% (34 cases); dielectric constant κ 3% low and 37% (76 cases); Tauc gap 13% low and 23% (31 cases, and 1 with no value). Over amorphous materials of all sorts, they were 1% high and 2% for 50 bond lengths, and 1% high and 13% for 53 coordination numbers. No formation energy or thermal conductivity was compared.", "properties": {"density": {"bar": "met", "least_change_taken_as_resolved": "12%"}, "Young's modulus": {"bar": "missed, with an error in a change of 21% (23% among films), against a bar of 11% and 64% for predicting no change", "least_change_taken_as_resolved": "26%"}, "refractive index": {"bar": "missed, with an error in a change of 4.1% among films, against a bar of 3.5% and 19% for predicting no change", "least_change_taken_as_resolved": "7%"}, "dielectric constant κ": {"bar": "missed, with an error in a change of 37% (45% among films), against a bar of 15% and 90% for predicting no change", "least_change_taken_as_resolved": "57%"}, "Tauc gap": {"bar": "missed, with an error in a change of 23%, against a bar of 9% and 39% for predicting no change", "least_change_taken_as_resolved": "26%"}, "mean bond length": {"bar": "missed, with an error in a change of 2.7% among films, against a bar of 2% and 22% for predicting no change", "least_change_taken_as_resolved": "4%"}, "mean coordination number": {"bar": "missed, with an error in a change of 13% (15% among films), against a bar of 10% and 69% for predicting no change", "least_change_taken_as_resolved": "17%"}}}, "atoms_in_the_cell": {"Al": 6, "Ca": 7, "O": 64, "Si": 24}, "density_g_per_cm3": 2.577, "youngs_modulus_gpa": 75.204, "mean_coordination": 4.351, "mean_bond_length_angstrom": 1.844, "formation_energy_ev_per_atom": -3.085, "bulk_modulus_gpa": 46.627, "shear_modulus_gpa": 30.541, "failures": [], "structure_from_the_learned_potential": {"cubic_cell_side_angstrom": 11.17, "positions_angstrom": {"Al": [[7.668, 7.337, 0.782], [5.851, 3.831, 3.037], [7.912, 10.003, 1.692], [10.518, 6.482, 5.28], [8.508, 7.464, 3.606], [6.084, 1.033, 9.445]], "Ca": [[6.852, 9.155, 7.548], [10.758, 8.739, 2.236], [3.203, 7.488, 7.66], [3.675, 1.689, 3.919], [10.163, 5.718, 0.522], [9.354, 10.181, 10.075], [10.698, 9.548, 5.723]], "O": [[3.088, 9.733, 9.088], [0.626, 5.373, 4.988], [9.146, 2.67, 7.82], [10.28, 7.853, 4.238], [10.088, 1.728, 10.248], [8.989, 5.804, 4.664], [10.069, 4.351, 2.779], [4.669, 5.04, 2.588], [1.152, 2.7, 9.478], [6.325, 10.873, 4.683], [5.663, 1.629, 11.003], [8.678, 0.633, 3.868], [6.031, 7.442, 1.243], [7.557, 1.514, 6.049], [7.877, 0.888, 9.355], [2.86, 4.064, 4.934], [9.237, 3.288, 5.118], [1.464, 9.153, 7.097], [8.246, 9.126, 3.12], [8.077, 3.47, 10.131], [2.122, 5.662, 2.83], [4.431, 4.395, 7.027], [3.808, 4.005, 9.439], [9.542, 10.771, 1.494], [5.63, 10.548, 9.155], [0.427, 7.546, 0.509], [3.357, 5.518, 0.4], [7.915, 5.902, 10.93], [5.072, 8.125, 8.765], [4.503, 6.149, 5.215], [10.467, 1.749, 2.431], [7.531, 4.148, 3.119], [5.079, 9.361, 2.843], [8.484, 10.207, 6.093], [6.556, 6.768, 6.697], [0.085, 3.531, 0.697], [6.607, 11.11, 1.55], [3.754, 10.848, 4.614], [6.832, 7.031, 4.072], [3.855, 0.612, 1.404], [10.538, 6.862, 9.517], [10.52, 7.27, 6.831], [5.502, 2.21, 2.456], [6.411, 5.154, 8.86], [8.853, 8.606, 8.46], [7.325, 4.162, 6.614], [5.571, 2.273, 8.323], [1.997, 7.131, 9.381], [3.01, 2.294, 7.616], [5.288, 3.495, 4.691], [1.232, 3.284, 3.239], [4.518, 9.257, 0.116], [5.728, 4.338, 0.044], [8.933, 6.887, 1.957], [1.325, 1.273, 0.494], [5.21, 8.655, 5.469], [0.492, 9.32, 9.639], [8.1, 8.96, 0.25], [1.25, 0.324, 8.34], [3.203, 1.12, 9.931], [3.336, 3.009, 0.632], [11.067, 10.577, 3.664], [8.687, 5.935, 7.986], [3.55, 7.552, 1.978]], "Si": [[8.866, 4.363, 3.933], [2.975, 1.456, 0.334], [5.528, 1.062, 1.315], [2.144, 1.597, 8.774], [8.776, 2.229, 9.348], [7.808, 0.142, 5.151], [11.074, 3.178, 2.325], [1.669, 4.681, 4.022], [7.018, 4.724, 10.304], [5.815, 7.136, 5.246], [4.104, 4.215, 11.002], [8.311, 2.879, 6.406], [3.491, 5.943, 1.968], [0.342, 2.285, 10.815], [0.718, 7.68, 10.103], [4.594, 9.371, 9.654], [9.643, 7.234, 8.193], [9.966, 0.296, 2.936], [1.59, 9.881, 8.494], [4.336, 4.535, 5.427], [5.027, 9.948, 4.358], [7.223, 5.503, 7.506], [4.829, 8.447, 1.519], [4.304, 3.21, 8.121]]}}, "structure_relaxed_by_dft": {"cubic_cell_side_angstrom": 11.131, "positions_angstrom": {"Al": [[7.629, 7.3, 0.782], [5.83, 3.824, 3.015], [7.882, 9.96, 1.688], [10.484, 6.465, 5.272], [8.485, 7.439, 3.597], [6.07, 1.021, 9.402]], "Ca": [[6.83, 9.129, 7.538], [10.754, 8.707, 2.241], [3.202, 7.443, 7.617], [3.666, 1.698, 3.919], [10.126, 5.7, 0.518], [9.331, 10.152, 10.068], [10.669, 9.525, 5.707]], "O": [[3.078, 9.703, 9.066], [0.612, 5.334, 4.993], [9.127, 2.668, 7.786], [10.257, 7.831, 4.224], [10.056, 1.723, 10.209], [8.955, 5.799, 4.649], [10.049, 4.358, 2.762], [4.632, 5.022, 2.594], [1.158, 2.705, 9.426], [6.279, 10.86, 4.661], [5.653, 1.627, 10.955], [8.631, 0.639, 3.835], [5.992, 7.388, 1.248], [7.529, 1.513, 6.023], [7.858, 0.866, 9.307], [2.859, 4.046, 4.918], [9.22, 3.279, 5.089], [1.473, 9.102, 7.058], [8.218, 9.103, 3.125], [8.044, 3.447, 10.1], [2.084, 5.635, 2.823], [4.423, 4.397, 7.007], [3.801, 3.973, 9.409], [9.513, 10.719, 1.472], [5.614, 10.5, 9.125], [0.438, 7.513, 0.519], [3.327, 5.503, 0.398], [7.889, 5.882, 10.885], [5.053, 8.075, 8.74], [4.475, 6.149, 5.199], [10.406, 1.752, 2.388], [7.51, 4.142, 3.086], [5.067, 9.325, 2.841], [8.445, 10.164, 6.062], [6.531, 6.755, 6.682], [0.105, 3.532, 0.682], [6.597, 11.078, 1.557], [3.705, 10.809, 4.592], [6.809, 7.014, 4.059], [3.851, 0.591, 1.392], [10.516, 6.824, 9.488], [10.474, 7.264, 6.813], [5.472, 2.207, 2.45], [6.37, 5.128, 8.833], [8.818, 8.58, 8.459], [7.296, 4.156, 6.577], [5.576, 2.258, 8.275], [2.015, 7.113, 9.349], [3.018, 2.274, 7.561], [5.293, 3.494, 4.679], [1.229, 3.247, 3.235], [4.5, 9.224, 0.125], [5.706, 4.322, 0.071], [8.901, 6.865, 1.952], [1.317, 1.253, 0.477], [5.189, 8.643, 5.468], [0.487, 9.282, 9.6], [8.046, 8.919, 0.249], [1.237, 0.319, 8.294], [3.198, 1.118, 9.884], [3.312, 2.992, 0.643], [11.022, 10.555, 3.657], [8.657, 5.906, 7.971], [3.517, 7.531, 1.993]], "Si": [[8.84, 4.358, 3.91], [2.966, 1.438, 0.329], [5.512, 1.061, 1.308], [2.139, 1.59, 8.722], [8.746, 2.216, 9.308], [7.767, 0.146, 5.124], [11.039, 3.171, 2.304], [1.653, 4.648, 4.019], [6.987, 4.699, 10.276], [5.794, 7.128, 5.233], [4.083, 4.197, 10.971], [8.287, 2.876, 6.376], [3.456, 5.922, 1.966], [0.351, 2.282, 10.762], [0.73, 7.649, 10.074], [4.577, 9.326, 9.626], [9.607, 7.209, 8.18], [9.921, 0.301, 2.911], [1.588, 9.838, 8.457], [4.332, 4.53, 5.409], [4.991, 9.922, 4.35], [7.19, 5.484, 7.486], [4.804, 8.412, 1.524], [4.303, 3.194, 8.086]]}}, "run_times": ["melt and quench on the learned potential PET-MAD-S 1.6 (with VASP's single points, to correct its pressure), 6 runs (99 to 104 atoms): 7,024 to 7,631 s each on 4 vCPUs (AMD EPYC).", "r²SCAN+rVV10 relaxation in VASP, 6 runs (99 to 104 atoms): 295 to 887 s each on 16 vCPUs (AMD EPYC, Intel Xeon).", "r²SCAN response to a field in VASP, 4 runs (99 to 104 atoms): 1,024 to 2,849 s each on 16 vCPUs (AMD EPYC, Intel Xeon).", "r²SCAN+rVV10 force constants in VASP, 4 runs (99 to 104 atoms): 738 to 905 s each on 16 vCPUs (AMD EPYC).", "r²SCAN+rVV10 elastic constants in VASP, 6 runs (99 to 104 atoms): 721 to 1,342 s each on 16 vCPUs (AMD EPYC, Intel Xeon).", "HSE06 levels in VASP, 4 runs (99 to 104 atoms): 138 to 331 s each on 16 vCPUs (AMD EPYC, Intel Xeon).", "r²SCAN optical spectrum in VASP, 4 runs (99 to 104 atoms): 390 to 1,128 s each on 16 vCPUs (AMD EPYC, Intel Xeon).", "r²SCAN response to a field in VASP (again, by damped steps, as the Born charges had missed their sum rule), 2 runs (99 to 101 atoms): 2,348 to 3,181 s each on 16 vCPUs (AMD EPYC)."]}